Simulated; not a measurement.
{"formula": "CsNa2Bi", "space_group": "P-3m1", "property": "orbital make-up of the electronic states", "method": {"name": "r²SCAN+rVV10, with Löwdin's projections of the states", "program": "our DFT code", "known_error": "In our tests on 61 crystals, our DFT code and VASP agreed within 0.05 eV on a centre and 1 point on a share nine times in ten, but another choice of orbitals often changes a share by 10 to 60% of itself, and typically moves a centre by 0.1 eV, or by 0.3 for an early metal's d and 0.7 for a metal's p."}, "notes": ["Our DFT code projects the states on free atoms' orbitals, made orthogonal by Löwdin's method, and our own script averages over energy, so counts and shares are approximate.", "A shell's centre is the mean energy of the middle 80% of its filled states, over all its element's atoms, and its marks are the means around their 10% and 90% points. Its count includes its share of the bonds, so a formally empty shell has one too.", "Energies are from the valence-band top, and states are counted down to −17 eV. A shell may have gaps between its marks, so its centre is a mean and needn't be a level. Weight in a distant band can pull a mark far out, and the centre too.", "The shares of the highest filled and the lowest empty state are means over any states that are degenerate with them. Those within 0.3 eV can differ, since a flatter band nearby can outweigh that state.", "The empty d shell of Cs isn't projected on, so the other atoms' shares take in part of that weight.", "These states are calculated without spin–orbit coupling, which would split Bi 6p and Cs 5p, and could mix or swap the make-up of the band edges.", "The remaining notes are on the crystal's structure and ground state.", "Without spin–orbit coupling, the gap in r²SCAN+rVV10 of a compound of Pb, Bi or Po can be far wider than the real one, as it is in PbTe and Bi₂Te₃.", "With spin–orbit coupling a gap in r²SCAN+rVV10 is usually too narrow, so it needn't be nearer the real one than the gap without."], "caution": "Some of these results are doubtful; see the notes after them.", "structure": {"cell": {"a": 5.578, "c": 11.332}, "sites": [["Cs", "2d", "1/3", "2/3", 0.1001], ["Na", "2c", 0, 0, 0.3192], ["Na", "2d", "1/3", "2/3", 0.429], ["Bi", "2d", "1/3", "2/3", 0.7108]], "relaxed_in": "r²SCAN+rVV10", "starting_structure": "a guess, made by putting other elements into another crystal's structure, and relaxing or resizing it with learned potentials"}, "values": {"filled_shells": {"Cs 5p": {"electrons_per_atom": 6.0, "centre_eV": -9.94, "lower_mark_eV": -10.4, "upper_mark_eV": -9.3}, "Bi 6s": {"electrons_per_atom": 1.8, "centre_eV": -9.25, "lower_mark_eV": -10.1, "upper_mark_eV": -9.0}, "Bi 6p": {"electrons_per_atom": 4.7, "centre_eV": -0.68, "lower_mark_eV": -1.6, "upper_mark_eV": -0.2}}, "shares_within_0.3_eV_of_the_valence_band_top_percent": {"Bi 6p": 93, "the rest": 7}, "shares_within_0.3_eV_of_the_conduction_band_bottom_percent": {"Bi 6s": 17, "Bi 6p": 13, "the rest": 70}, "shares_of_the_highest_filled_state_percent": {"Bi 6p": 96, "the rest": 4}, "shares_of_the_lowest_empty_state_percent": {"Bi 6s": 20, "the rest": 79}}, "ground_state": {"method": "r²SCAN+rVV10", "program": "our DFT code", "energy_above_hull_meV_per_atom": 5, "magnetic_order": "none"}, "notes_on_the_results": {"notes": ["The highest energy at which Cs 5p holds most of the states is −9.58 eV, and the next band begins 0.20 eV above that.", "At the conduction-band bottom the band is so light that few k-points lie near it, so the shares within 0.3 eV of it may be off by 10 points.", "The rest of the states lies in shells that aren't named, such as most elements' outer s, or in no orbital, as between the atoms. At the conduction-band bottom it is so large that the named shells are a poor description. Most metals' empty p shells aren't projected on, so their neighbours' counts and shares take in part of that weight."]}, "run_times": {"this_property": ["Our DFT code, r²SCAN+rVV10 single point with density of states (8 atoms, 108 k-points, 720-point k-mesh for the density of states): 19 s on 16 vCPUs (Intel Xeon)."]}}